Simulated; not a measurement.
{"formula": "Sr2NiPtN", "space_group": "P4/mmm", "property": "optical response and colour of a metal", "method": {"name": "r²SCAN", "program": "dft", "known_error": "In our tests on 21 metals, its reflectance near 633 nm missed the measured one by 4 percentage points in the median, but by 19 to 28 in copper, TiN and AuAl₂, and in an earlier test by 38 in VN."}, "notes": ["The spectrum is that of independent particles, without local fields or spin–orbit coupling. The free electrons' damping isn't calculated, but taken as 0.1 eV. The transitions between bands are smeared by 0.1 eV, and their lifetimes, which would smooth peaks and dips, are left out.", "A reflectance is a flat surface's at normal incidence, and the colour is that of its mirror reflection in daylight. They and ε are means over polarisations. The film is free-standing and has that mean ε, and the sunlight is AM1.5G. The sphere is far smaller than the wavelength, and a value for a range is a mean over photon energy.", "The lowest plasmon is taken as the first energy at which ε₁ rises through zero with an ε₂ under 2, or under 5 if that zero is sharp. The strongest peak of energy loss can lie far higher."], "caution": "Some of these results are doubtful; see the notes after them.", "values": {"unscreened_plasma_energy_of_free_electrons_eV": 3.31, "least_unscreened_plasma_energy_over_polarisations_eV": 1.45, "polarisation_of_plasmon_and_onset": "along c", "lowest_plasmon_eV": 4.43, "interband_onset_eV": null, "width_of_clear_window_above_plasmon_eV": 0.0, "reflectance_percent": {"450 nm": 50, "550 nm": 49, "633 nm": 46, "650 nm": 46}, "permittivity_at_633_nm": {"ε1": 6.3, "ε2": 11}, "interband_ε2": {"0.5 eV": 17, "0.75 eV": 8.9, "1 eV": 9.9, "1.25 eV": 11, "1.5 eV": 11, "2 eV": 11, "3 eV": 10, "5 eV": 3.7}, "colour_CIELAB": {"L*": 75, "a*": -2, "b*": -1, "C*": 2}, "sunlight_absorbed_by_an_opaque_piece_percent": 52, "daylight_through_a_10_nm_film_percent": 33, "width_of_hyperbolic_range_eV": 0.4, "absorption_of_a_small_sphere_in_water_um2_per_um3": {"400 to 700 nm": 20, "700 to 1350 nm": 4.2}, "mean_interband_ε2_from_800_to_2500_nm": 11}, "structure": {"cell": {"a": 5.32, "c": 3.53}, "sites": [["Sr", "2e", 0, 0.5, 0.5], ["Ni", "1a", 0, 0, 0], ["Pt", "1c", 0.5, 0.5, 0], ["N", "1b", 0, 0, 0.5]], "relaxed_in": "r²SCAN", "starting_structure": "a calculated one from the Alexandria database"}, "ground_state": {"method": "r²SCAN", "program": "dft", "energy_above_hull_meV_per_atom": 57, "magnetic_order": "none"}, "notes_on_the_results": {"notes": ["The free electrons' plasma energy is 3.31 eV (1.4 across c and 5.3 along c). The plasmon is given for light polarised along c, where the crystal conducts best. With the transitions between bands, the lowest plasmon lies at 4.43 eV, where that polarisation's ε₁ rises through zero and ε₂, with the free electrons' part, is 2.9. With such a loss a zero counts only if its width is under a fifth of its energy, and this one's width is 0.66 eV. By axis, the lowest plasmons are: none under 8 eV (a zero at 0.44 eV is too damped) across c and 4.43 eV along c.", "Up to 8 eV, the mean ε₂ of the transitions between bands has a local peak of 14 at 2.6 eV. For light polarised along c, the ε₂ of the transitions between bands is already over 1 at 0.3 eV, the lowest energy that is looked at, so no onset is given. It is over 1 at the plasmon, so no clear window, in which it would stay under 1, opens there.", "At 633 nm, by axis, ε is 13 + 11i across c and −6.8 + 11i along c. Depending on the polarisation, it reflects 39% across c and 60% along c, a contrast of 20 points by the unrounded values.", "Between 0.5 and 5 eV, a small sphere of it in water absorbs with its most prominent peak at 4.13 eV, where its cross-section for each volume is 87 μm² per μm³ and ε is −1.6 + 4.1i. The sphere's plasmon needs ε₁ near −3.5 and a small ε₂.", "From 0.51 eV to 0.91 eV the crystal is hyperbolic: ε₁ is negative for one polarisation and positive for another, and in both larger in size than ε₂. The loss matters least at 0.76 eV, where ε is 9.9 + 4.4i across c and −48 + 24i along c. Its lower end is set by the positive ε₁, and just beyond it ε is 3.8 + 4.1i across c. Its upper end is set by the negative ε₁, and just beyond it ε is −21 + 22i along c.", "Its free electrons move almost only along one direction. Such a metal often opens a gap by a Peierls distortion, which needs a larger cell or less symmetry than the relaxation allows."]}, "run_times": {"this_property": ["r²SCAN single point with independent-particle optics (5 atoms, 588 k-points, 294-point k-mesh for the optics, 81 bands, k·p interpolation between the k-points): 48 s on 4 vCPUs (AMD EPYC)."]}}